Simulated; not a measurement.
{"formula": "WO3", "space_group": "Pbcm", "property": "vacancy", "of": {"defect": "O vacancy", "site": ["O", "4d", 0.4958, 0.7374, 0.25], "charge": 0}, "method": {"name": "r²SCAN supercell, relaxed in a fixed cell", "program": "dft", "known_error": "In 25 pure metals the vacancy's energy was 0.3 eV from the measured one on average and up to 1.1 eV off, and O's in twelve oxides 0.8 eV and up to 1.9; no alloy or metallic compound was checked, and of magnetic compounds only two oxides, whose O vacancies were 0.3 and 0.9 eV too high."}, "notes": ["It is in a supercell of 64 atoms that repeats every 10.7 Å.", "In the compound the chemical potential of O is at most its element's, and wherever it is lower, the vacancy costs less by as much.", "This functional tends to spread electrons that may really be localised, with a distortion and a deep level, and no starting structure was made to localise one.", "Only the neutral defect was calculated, though in a crystal with a gap a charged one may cost less.", "An element's sites are numbered in the order in which the structure lists them.", "The values leave out spin–orbit coupling.", "The remaining notes are on the crystal's structure and ground state.", "A real form can lie above another if it is made at high pressure or temperature. DFT can also misrank two forms, as r²SCAN puts rutile above anatase, and hcp Co above bcc.", "The gap in r²SCAN is typically 20 to 30% too narrow, by our tests."], "caution": "Some of these results are doubtful; see the notes after them.", "structure": {"cell": {"a": 3.874, "b": 7.728, "c": 7.461}, "sites": [["W", "4d", 0.0495, 0.2182, 0.25], ["O", "4c", 0.9957, 0.25, 0], ["O", "4d", 0.005, 0.9905, 0.25], ["O", "4d", 0.4958, 0.7374, 0.25]], "relaxed_in": "r²SCAN", "starting_structure": "a calculated one from the Materials Project"}, "values": {"formation_energy_with_its_atom_put_in_its_element_eV": 3.59, "the_same_with_no_atom_moved_eV": 5.79, "element_as": "O₂ molecules", "change_of_net_moment_muB": null}, "ground_state": {"method": "r²SCAN", "program": "dft", "energy_above_hull_meV_per_atom": 7, "magnetic_order": "none"}, "notes_on_the_results": {"notes": ["Of the sites that DFT relaxed, the cheapest is O3.", "Relaxing moves the nearest atoms: 2 W by 0.07 to 0.48 Å outwards. The distances that shorten by 0.4 Å or more, to under 3.6 Å, are 1 O–O from 3.86 to 3.20 Å, 3 O–O from 3.87 to 3.40 Å and 1 O–O from 3.87 to 3.45 Å.", "It has a moment of 0.25 μB. This cell's electrons don't divide between the spins in whole numbers, as a lone defect's would, so its moment is unsure. The crystal's gap in r²SCAN is 1.90 eV, and the vacancy leaves 2.0 electrons in the conduction band or near it. Electrons or holes crowd the band of so small a cell, and an estimate of that, 0.14 eV, has been taken off the energy. Even so, the vacancy's energy can lie 0.5 eV from a lone one's.", "The vacancy is set against the supercell relaxed without it, which lies 0.04 eV under the undistorted crystal. A learned potential (PET-OMat) finds the crystal itself ready to distort, as DFT does, so DFT started from the undistorted crystal. Other minima weren't looked for, and one may be lower. Also relaxed: O2, 0.08 eV higher (its largest move is W's 0.53 Å and its highest filled level lies about 1.9 eV above the valence band); O1, 0.96 eV higher (its largest move is O's 0.31 Å and its highest filled level lies about 2.0 eV above the valence band).", "The remaining notes are on the crystal's structure and ground state.", "The crystal's relaxation began in space group P2_1/c with 16 atoms in the primitive cell, and ended within 0.03 Å of the higher symmetry of space group Pbcm.", "The crystal lies 7 meV per atom above another structure of this formula, a measured one (COD 2106293) in space group P-1."]}, "run_times": {"this_property": ["The learned potential PET-OMat, relaxations of a supercell with a vacancy (63 atoms, 3 defect positions): 91 s on 16 vCPUs (Intel Xeon).", "r²SCAN relaxation in a fixed cell, 5 runs (8 k-points): from 39 s (63 atoms, spin-polarised, 5 steps) to 55 s (63 atoms, 12 steps) on 16 vCPUs (AMD EPYC), summing to 3.9 min.", "r²SCAN single point, 10 runs: from 21 s (63 atoms, 16 k-points) to 47 s (63 atoms, 16 k-points, spin-polarised) on 16 vCPUs (AMD EPYC), summing to 5.3 min.", "r²SCAN single point, 2 runs (16 atoms): 7 s (32 k-points) and 12 s (64 k-points) on 4 vCPUs (AMD EPYC).", "Together these used 2.9 vCPU-hours.", "Its runs, timed or not, include those on the perfect crystal, but not any shared ones behind its element's energy."]}}